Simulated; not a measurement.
{"formula": "Y2O3", "space_group": "Ia-3", "property": "a dopant's or impurity's charge states, levels and formation energy", "of": {"defect": "Zr on Y's site", "site": ["Y", "8a", 0, 0, 0]}, "series": ["Guests on Y's site in Y2O3 (Ia-3)", "Zr on Y's site in different crystals"], "results": {"r²SCAN": {"method": {"name": "r²SCAN supercell at one k-point, searched from several starting structures in PBEsol, corrected for its size, and set against HSE06's band edges, with the energies of the states that are stable or nearly so from a larger supercell of 160 atoms", "program": "VASP 6.6.1 for the supercells and the alignment of the band edges, and our DFT code for the host's permittivities, gap in HSE06 and competing phases, with our own scripts for the search, the relaxations and the size correction", "known_error": "As it's run here, against 33 measured levels of 4d and 5d metals on a site (21 in Si or Ge), this method was 0.18 eV off on average, or 14% of the gap (35% at worst), and mostly too high, where guessing mid-gap is 26% off. Any that it didn't find in the gap (5) count as at its edge. That passed our mark. As it's run here, 16 levels of single donors were 0.12 eV from measured ones on average, or 39% of their mean depth. It gave no value for 4 more, which may be the harder ones. The tests of the method as it's run here weren't blind: the calculation, and our rules for which values count, were refined after results on those cases had been seen, though nothing was fitted to them. With earlier builds and no larger supercell, a blind test missed our pass mark on 20 donors, whose depths were 0.15 eV from measured ones on average (75% of the mean depth). Formation energies were checked only for 8 interstitial 3d metals in Si, and were 0.43 eV (16%) from measured ones on average, and mostly too low.", "formation_energies": "They are VASP's, all lowered by 0.01 eV, which is our DFT code's difference from it on single points at a charge of +1, each with its own elements. That is because VASP's PAW files here are lighter."}, "values": {"host_band_gap_in_HSE06_eV": 5.65, "stable_charges": [1, 0], "further_charges_may_be_stable": true, "transition_levels": [{"charges": "+1/0", "above_valence_band_eV": null, "below_conduction_band_eV": null}], "formation_energy_with_fermi_level_at_valence_band_top_eV": {"+1": -4.23, "0": null, "-1": 6.16}, "formation_energy_with_fermi_level_in_mid_gap_eV": -1.4, "growth_for_these_energies": {"favours_the_defect": "most", "chemical_potentials_from_elements_at_0_K_eV": {"Zr": -0.19, "Y": -1.24}, "in_equilibrium_with": ["solid ZrO (structure by analogy)", "solid Y₄Zr₃O₁₂ from the Materials Project"]}, "unpaired_electrons": {"+1": 0, "0": 1}}, "bader_charges": {"method": "Bader's partition of r²SCAN's density in our DFT code, on VASP's structures and spins, in units of e. They are usually much smaller than formal charges.", "by_the_cell's_charge": {"+1": {"guest": 2.66, "atom_that_it_replaces": 2.22, "nearest_neighbours": [{"element": "O", "count": 6, "mean_charge": -1.45, "in_the_perfect_crystal": -1.47}]}}}, "second_code": {"method": "Our DFT code repeated the stable states in r²SCAN as single points on VASP's structures and spins, with its own PAW files and its own energies of the elements. It then searched each for a lower electronic state, with the spin free and the atoms held. The structures, the band edges, any change in a larger supercell and any hydrogen-like estimate are taken from the first calculation, so those aren't checked. For a localised carrier only the closed shell at its structure was repeated, since its energy is taken from that.", "formation_energy_from_the_elements_in_mid_gap": {"VASP_eV": -0.34, "dft_eV": -0.35, "difference_as_percent": -2.0}, "search_by_charge": {"+1": "It found no state more than 0.05 eV lower."}}}, "HSE06": {"method": {"name": "HSE06 supercell at one k-point, with the atoms relaxed from where r²SCAN left them after a search in PBEsol, and corrected for its size, with r²SCAN's changes of energy in a larger supercell of 160 atoms", "program": "Our DFT code, after the semilocal runs in VASP 6.6.1, with our own scripts for the search, the relaxations and the size correction", "known_error": "As it's run here, against 33 measured levels of 4d and 5d metals on a site (21 in Si or Ge), this method was 0.12 eV off on average, or 10% of the gap (32% at worst), and mostly too high, where guessing mid-gap is 26% off. Any that it didn't find in the gap (6) count as at its edge. That passed our mark. As it's run here, 19 levels of single donors were 0.10 eV from measured ones on average, or 32% of their mean depth. It gave no value for 1 more, which may be the harder ones. The tests of the method as it's run here weren't blind: the calculation, and our rules for which values count, were refined after results on those cases had been seen, though nothing was fitted to them. With an earlier build of VASP, no larger supercell and the atoms held, a blind test missed our pass mark on 20 donors, whose depths were 0.13 eV from measured ones on average (59% of the mean depth)."}, "values": {"host_band_gap_eV": 5.65, "stable_charges": [1, 0, -1], "further_charges_may_be_stable": true, "transition_levels": [{"charges": "+1/0", "above_valence_band_eV": 5.05, "below_conduction_band_eV": 0.61}, {"charges": "0/-1", "above_valence_band_eV": 5.43, "below_conduction_band_eV": 0.23}], "capture_of_a_carrier": {"charge_before": 0, "captures": "hole", "zero_phonon_line_eV": 5.05, "relaxation_energy_eV": 1.21, "mean_phonon_energy_meV": 57, "huang_rhys_factor": 21.2, "classical_barrier_to_nonradiative_capture_eV": 3.06, "emission_peak_if_radiative_eV": 3.84, "emission_width_at_300_K_eV": 0.69}}}, "DD-RSH-CAM": {"method": {"name": "DD-RSH-CAM supercell at one k-point, with the atoms relaxed from where r²SCAN left them after a search in PBEsol, and corrected for its size, with r²SCAN's changes of energy in a larger supercell of 160 atoms", "program": "Our DFT code, after the semilocal runs in VASP 6.6.1, with our own scripts for the search, the relaxations and the size correction", "known_error": "As it's run here, against 31 measured levels of 4d and 5d metals on a site (21 in Si or Ge), this method was 0.17 eV off on average, or 13% of the gap (32% at worst), and mostly too high, where guessing mid-gap is 25% off. Any that it didn't find in the gap (6) count as at its edge. That passed our mark. It gave no value for 2 more. As it's run here, 20 levels of single donors were 0.15 eV from measured ones on average, or 50% of their mean depth, and mostly too deep. The tests of the method as it's run here weren't blind: the calculation, and our rules for which values count, were refined after results on those cases had been seen, though nothing was fitted to them. With an earlier build of VASP, no larger supercell and the atoms held, a blind test missed our pass mark on 17 donors, whose depths were 0.19 eV from measured ones on average (79% of the mean depth)."}, "values": {"host_band_gap_eV": 7.08, "stable_charges": [1, 0, -1], "further_charges_may_be_stable": true, "transition_levels": [{"charges": "+1/0", "above_valence_band_eV": 6.12, "below_conduction_band_eV": 0.96}, {"charges": "0/-1", "above_valence_band_eV": 6.53, "below_conduction_band_eV": 0.56}], "capture_of_a_carrier": {"charge_before": 0, "captures": "hole", "zero_phonon_line_eV": 6.12, "relaxation_energy_eV": 1.26, "mean_phonon_energy_meV": 59, "huang_rhys_factor": 21.3, "classical_barrier_to_nonradiative_capture_eV": 4.66, "emission_peak_if_radiative_eV": 4.86, "emission_width_at_300_K_eV": 0.71}}}}, "agreement": "The functionals r²SCAN, HSE06 and DD-RSH-CAM agree that this defect can turn positive (a donor level), but not on whether it can also turn negative (an acceptor level): in r²SCAN it is stable at a charge of +1 and 0; in HSE06 and DD-RSH-CAM at +1, 0 and −1. A level counts here however deep it is, and needn't dope the crystal. Further charges may be stable in each. Of the levels that can be compared, (0/−1) differs most: HSE06 and DD-RSH-CAM put it 96% and 92% of the way up their gaps, and differ by 4% of the gap. Levels that aren't settled in r²SCAN are left out of this comparison, and may differ more. These results aren't independent: the hybrids start from r²SCAN's structures and spins, or from each other's, and try no other charge, and r²SCAN takes HSE06's band edges.", "formation_energy_from_the_elements_in_mid_gap": {"about": "The guest comes from its element at 0 K, and any atom that it replaces returns to its own, so no compound limits their chemical potentials. The Fermi level is in the middle of HSE06's gap, and each method has its own lowest charge there. The elements have r²SCAN's structures and magnetic orders in each method, but for weak moments and moves worth under 0.05 eV, and any change that r²SCAN found in a larger supercell is added in each. Unless it's noted otherwise, the r²SCAN and rev-vdW-DF2 values are VASP's, shifted by our DFT code's difference from it on single points in r²SCAN. The HSE06 value comes from the same code and supercells as its levels, with no dispersion forces. The rev-vdW-DF2 value comes from single points in VASP on r²SCAN's structures and spins, at each charge within 0.5 eV of the lowest in r²SCAN. HSE06's and rev-vdW-DF2's formation energies haven't been checked against measurements. HSE06's value rests on elemental Y and Zr, and a hybrid is poorly suited to a metal with partly filled d bands.", "r²SCAN": {"program": "VASP, shifted towards our DFT code", "charge": 1, "energy_eV": -0.35}, "HSE06": {"program": "our DFT code", "charge": 1, "energy_eV": -0.36, "by_charge_with_fermi_level_at_valence_band_top_eV": {"+1": -3.18, "0": 1.86, "−1": 7.29}}, "rev-vdW-DF2": {"program": "VASP, shifted towards our DFT code", "charge": 1, "energy_eV": -0.16}, "agreement": {"on_the_sign": "they agree", "spread_eV": 0.2, "spread_as_percent_of_the_mean_size": 69}}, "explaining_quantities": {"about": "These are for the first supercell, and the charges that came out stable, except those whose energy is only an estimate. Each functional relaxes from the last one's structure, and stops once it's predicted to gain under 8 meV more (16 in r²SCAN, after its first step), so distances may be a few hundredths of an Å off its own minimum, or still the last one's. One k-point can split bonds that should be equal, by as much as 6% for a soft centre in a narrow gap, and so a splitting of that size doesn't show a real distortion. A guest's move off its site may be false too. Orbitals are Kohn–Sham ones at the supercell's one k-point, which misses the band edges, and count from that functional's own valence-band top with no correction for the cell's charge, so they aren't transition levels. The nearest atoms needn't all be bonded.", "host_band_edges_on_r²SCAN's_structure_with_the_mean_potentials_aligned": {"r²SCAN": {"valence_band_top_eV": 0.0, "conduction_band_bottom_eV": 4.67}, "HSE06": {"valence_band_top_eV": -0.74, "conduction_band_bottom_eV": 4.92}}, "host_static_permittivity_in_r²SCAN_principal_values": [12.8, 12.8, 12.8], "r²SCAN": {"moments_and_shares": "within VASP's atomic spheres", "nearest_atoms_of_the_replaced_atom_Å": {"O": [2.28, 2.28, 2.28, 2.28, 2.28, 2.28]}, "by_charge": {"+1": {"no_atom_moved_in_this_functional": true, "nearest_atoms_Å": {"O": [2.14, 2.14, 2.14, 2.14, 2.14, 2.15]}, "guest_off_its_site_Å": 0.01, "largest_move_of_a_host_atom_Å": 0.16, "the_cell's_moment_μB": 0, "highest_filled_orbital": {"eV": -0.09, "percent_on_the_guest": 0}, "lowest_empty_orbital": {"eV": 4.79, "percent_on_the_guest": 50}}, "0": {"is_settled": false, "nearest_atoms_Å": {"O": [2.22, 2.23, 2.23, 2.23, 2.23, 2.23]}, "guest_off_its_site_Å": 0.01, "largest_move_of_a_host_atom_Å": 0.07, "percent_of_the_trapped_carrier_on_the_guest": 72}}}, "HSE06": {"moments_and_shares": "Hirshfeld's and Voronoi's, in our DFT code", "nearest_atoms_of_the_replaced_atom_Å": {"O": [2.28, 2.28, 2.28, 2.28, 2.28, 2.28]}, "by_charge": {"+1": {"nearest_atoms_Å": {"O": [2.13, 2.13, 2.13, 2.13, 2.13, 2.13]}, "guest_off_its_site_Å": 0.0, "largest_move_of_a_host_atom_Å": 0.17, "the_cell's_moment_μB": 0, "highest_filled_orbital": {"eV": -0.09, "percent_on_the_guest": 0}, "lowest_empty_orbital": {"eV": 5.89, "percent_on_the_guest": 12}}, "0": {"nearest_atoms_Å": {"O": [2.16, 2.16, 2.16, 2.24, 2.24, 2.24]}, "guest_off_its_site_Å": 0.17, "largest_move_of_a_host_atom_Å": 0.12, "the_cell's_moment_μB": 1, "moment_on_the_guest_μB": 0.48, "highest_filled_orbital": {"eV": 4.31, "percent_on_the_guest": 41}, "lowest_empty_orbital": {"eV": 5.96, "percent_on_the_guest": 3}}, "-1": {"nearest_atoms_Å": {"O": [2.14, 2.14, 2.14, 2.34, 2.34, 2.34]}, "guest_off_its_site_Å": 0.31, "largest_move_of_a_host_atom_Å": 0.21, "the_cell's_moment_μB": 0, "highest_filled_orbital": {"eV": 4.49, "percent_on_the_guest": 29}, "lowest_empty_orbital": {"eV": 5.95, "percent_on_the_guest": 3}}}}, "DD-RSH-CAM": {"moments_and_shares": "Hirshfeld's and Voronoi's, in our DFT code", "nearest_atoms_of_the_replaced_atom_Å": {"O": [2.28, 2.28, 2.28, 2.28, 2.28, 2.28]}, "by_charge": {"+1": {"nearest_atoms_Å": {"O": [2.12, 2.13, 2.12, 2.13, 2.13, 2.13]}, "guest_off_its_site_Å": 0.0, "largest_move_of_a_host_atom_Å": 0.17, "the_cell's_moment_μB": 0, "highest_filled_orbital": {"eV": -0.09, "percent_on_the_guest": 0}, "lowest_empty_orbital": {"eV": 7.36, "percent_on_the_guest": 5}}, "0": {"nearest_atoms_Å": {"O": [2.16, 2.17, 2.17, 2.24, 2.24, 2.24]}, "guest_off_its_site_Å": 0.16, "largest_move_of_a_host_atom_Å": 0.12, "the_cell's_moment_μB": 1, "moment_on_the_guest_μB": 0.51, "highest_filled_orbital": {"eV": 4.86, "percent_on_the_guest": 45}, "lowest_empty_orbital": {"eV": 7.42, "percent_on_the_guest": 2}}, "-1": {"nearest_atoms_Å": {"O": [2.13, 2.13, 2.13, 2.34, 2.34, 2.34]}, "guest_off_its_site_Å": 0.31, "largest_move_of_a_host_atom_Å": 0.21, "the_cell's_moment_μB": 0, "highest_filled_orbital": {"eV": 5.08, "percent_on_the_guest": 30}, "lowest_empty_orbital": {"eV": 7.41, "percent_on_the_guest": 2}}}}}, "structure": {"host": {"relaxed_in": "r²SCAN", "relaxed_by": "our DFT code", "cell": {"a": 10.609}, "sites": [["Y", "8a", 0, 0, 0], ["Y", "24d", 0.2826, 0, 0.25], ["O", "48e", 0.0983, 0.1408, 0.6299]], "starting_structure": "a measured one from the Crystallography Open Database"}, "defect_in_r²SCAN": {"supercell_vectors_Å": [[0.0, 0.0, -10.609], [0.0, 10.609, 0.0], [10.609, 0.0, 0.0]], "the_16_nearest_atoms_from_the_guest_by_charge_Å": {"+1": [["O", -0.92, 1.41, 1.32], ["O", 1.32, -0.93, 1.41], ["O", 1.41, 1.32, -0.92], ["O", -1.32, 0.92, -1.41], ["O", -1.41, -1.32, 0.92], ["O", 0.92, -1.41, -1.32], ["Y", -2.29, -0.02, 2.64], ["Y", -2.65, 2.28, 0.01], ["Y", -0.01, 2.64, -2.29], ["Y", 2.29, 0.0, -2.65], ["Y", 0.01, -2.65, 2.29], ["Y", 2.65, -2.29, -0.01], ["Y", 3.0, 0.02, 2.65], ["Y", 2.65, 3.0, 0.03], ["Y", 0.03, 2.65, 3.0], ["Y", -3.0, -0.03, -2.66]], "0, not settled": [["O", 1.43, 1.33, -1.04], ["O", 1.34, -1.05, 1.44], ["O", -1.05, 1.44, 1.34], ["O", -1.44, -1.35, 1.03], ["O", -1.35, 1.03, -1.45], ["O", 1.03, -1.45, -1.35], ["Y", -2.31, -0.01, 2.64], ["Y", -0.02, 2.64, -2.31], ["Y", 0.0, -2.66, 2.3], ["Y", 2.3, 0.0, -2.65], ["Y", -2.66, 2.3, 0.0], ["Y", 2.64, -2.31, -0.01], ["Y", 2.97, 0.01, 2.62], ["Y", 0.01, 2.62, 2.97], ["Y", 2.62, 2.97, 0.01], ["Y", -2.98, -0.02, -2.64]]}}}, "notes": {"on all the methods": ["Charges from +1 to −1 were calculated, in a supercell of 80 atoms whose images lie 10.6 Å apart. There, at one mean-value k-point, away from Γ, VASP relaxed 58 defect structures with PBEsol, and then, with r²SCAN, the best at each charge that the defect held. A relaxation stops, often at its first step in the second functional, once it is predicted to gain under 4 meV more in the first or 8 meV in the second (16 after its first step), and that gain is counted. One that runs out of steps may have up to 50 meV left. The size correction (after Kumagai and Oba) uses a static permittivity of 12.8. Of the structures in PBEsol, 20 began from random distortions on the reported site, at charges of +1, 0 and −1. Where PBEsol left other forms near the best there, the lowest few were relaxed in r²SCAN too. That stage found no clearly lower state that is counted. Each of two sites of Y had its own search through the charges. The numbers here are for the site Y1, on which the defect costs least in r²SCAN, to within 0.05 eV, at a charge of 0.", "The levels on the other site are only for information, and are from r²SCAN's energies in the first supercell, counted from HSE06's valence-band top. On Y2 it costs 0.06 eV less in mid-gap, and has (+1/0) at 4.85 eV; (0/−1) unsettled at 5.52 eV; (−1/−2) at 5.52 eV.", "Only the nearest neighbours are listed, so longer bonds may be left out.", "An element's sites are numbered in the order in which the structure lists them.", "Every value leaves out spin–orbit coupling, which in r²SCAN hardly changes the host's gap.", "The host was relaxed with its symmetry kept. On a coarser k-mesh that both codes took, VASP's gap with the supercell's PAW files differs from our DFT code's in HSE06 by −0.007 eV (−0.1%), and in DD-RSH-CAM by −0.018 eV (−0.3%).", "DD-RSH-CAM's share of exact exchange comes from the electronic permittivity in r²SCAN, and wasn't made self-consistent. Fitted to the screening in the random-phase approximation on r²SCAN's bands, its inverse range is 1.37 Å⁻¹.", "The search can still miss a lower structure. In 91 settled defects of a random sample, twelve further random starting structures at each charge that they held lowered the least energy at some Fermi level by over 0.1 eV in 11, in r²SCAN's first supercell. The median of those falls was 0.4 eV (17% of the gap), and the largest 1.9 eV. Counting unstable charges too, 27 of 424 states fell by over 0.1 eV. This record's values include no such further random structures.", "To scale any error here, 0.1 eV is 1.8% of this crystal's gap in HSE06. The tests and other runs of ours that the methods' notes cite mostly used earlier builds of the programs."], "on r²SCAN": ["Aligned by the mean electrostatic potential, HSE06's valence-band top lies 0.74 eV below r²SCAN's, and its conduction-band bottom 0.24 eV above r²SCAN's, whose gap is 4.67 eV with the supercell's settings. Unless it is said below, a deep level stays put while those edges move, so its depth changes by that edge's shift.", "With r²SCAN, VASP also relaxed the states that are stable or nearly so in a larger supercell, of 160 atoms whose images lie 15.0 Å apart, and corrected them likewise. That changed their energies by +0.01 eV at +1, −0.01 eV at 0 with the electron trapped and +0.02 eV at −1. The results include those changes, while the structures and the relaxation that follows a capture are the first cell's. Any other charge takes the change of the nearest one that was repeated without a trapped carrier. Counting from the valence-band top, the first cell alone gave (+1/0) at 4.59 eV. Not all of that is settled.", "It isn't known whether the defect can turn negative.", "At a charge of +1, it has 6 O at 2.14 Å, where Y had 6 O at 2.28 Å. At a charge of 0 the defect has the localised electron. 72% of its orbital is on one Zr. The Zr's 6 bonds to O, of 2.14 Å, lengthen by 0.09 Å.", "The following capture's numbers are only for information, and aren't settled, since the energy of one of its two charges isn't. At a charge of 0 the defect can capture a hole from the valence-band top, which frees 4.57 eV. The atoms then move, by 1.7 amu^½ Å in mass-weighted distance, and give 1.07 eV to phonons, so the emission peaks at 3.50 eV. Of that relaxation, 0.35 eV is the correction for the cell's size, mostly for the ions' polarisation beyond it. The motion and its forces are only those within the cell. By the forces that set off that motion, the phonons' mean energy is 63 meV, and so the Huang–Rhys factor is 17. That makes the band 0.61 eV wide at half its height in the cold, and 0.67 eV at 300 K. The two states' parabolas cross 2.9 eV up, which is the classical barrier to capture without light. Any error in HSE06's gap passes into these energies.", "Where Zr has a partly filled d or f shell, its levels are less sure, since r²SCAN misplaces such a shell.", "At a charge of 0 the electron settles deeply on Zr, whose empty levels r²SCAN may put far too low, so that charge's energy and levels aren't settled.", "These numbers aren't settled, and are only for information. With the Fermi level at the valence-band top, the formation energy came out at 0.34 eV at a charge of 0. A localised carrier's energy is from an orbital of the distorted cell without it, and moves with its band edge from r²SCAN to HSE06. Counted from the valence-band top, the runs put the level (+1/0) at 4.57 eV.", "O₂ is taken as no richer than at 1000 K and 1 bar, and all else is at 0 K. With the Fermi level less than 4.23 eV above the valence-band top its energy is below zero, so it would form until it had pushed the Fermi level back.", "HSE06 often makes so wide a gap too narrow, by a few tenths of an eV or, in the widest, by over 2 eV, so levels may lie further from one edge or both than is given, and one just inside the true gap may be missed. The edges' error also passes into the formation energies of charged states, and of those with a shallow or localised carrier.", "The chemical potentials rest on energies at 0 K in r²SCAN, by our DFT code, of the elements, the host and any competing phases, each relaxed within its symmetry and searched for lower magnetic states in small cells. Those phases were picked from lists of known and predicted crystals by earlier calculations and learned potentials' estimates, so one may have been missed. Unmeasured cells that seem to be only the host with a little of the guest weren't counted.", "The potentials depend on a compound of which our lists have no measured structure. If it isn't really so stable, the defect would usually cost less."], "on HSE06": ["Our DFT code then relaxed the perfect cell and four of the defect's structures in HSE06, on the same lattice. The perfect cell's atoms hardly moved. The valence-band top and the gap of 5.65 eV are HSE06's by our DFT code for the crystal's own cell, whose atoms were relaxed likewise, but on a k-mesh and with its symmetry kept. That hardly changed the gap.", "At each structure's end our DFT code searched for a lower electronic state, with the net spin free. The atoms were held in that search, so it can miss a state that is lower only once they have moved. For the states that count it found none more than 0.03 eV lower.", "With r²SCAN, VASP also relaxed the states that are stable or nearly so in a larger supercell, of 160 atoms whose images lie 15.0 Å apart, and corrected them likewise. That changed their energies by +0.01 eV at +1, −0.01 eV at 0 and +0.02 eV at −1. HSE06 wasn't run in that cell, and its energies at those charges are given the same changes. Any other charge takes the change of the nearest one that was repeated without a trapped carrier. Where its own electron is spread and not trapped, that state takes the change of the one without it.", "As the Fermi level rises through the gap, the defect's charge goes from +1 to 0, then −1. (+1/0) lies 5.05 eV above the valence-band top and 0.61 eV below the conduction-band bottom. (0/−1) lies 5.43 eV above the valence-band top and 0.23 eV below the conduction-band bottom.", "Counting from the valence-band top, the study from r²SCAN's energies, in the same gap, has (+1/0) at 4.57 eV. That study's energy at a charge of 0 isn't plain r²SCAN's, whose self-interaction tends to spread a carrier. The trapped electron's energy is taken from its orbital, as calculated in the same structure without that carrier. Not all of that study's levels are settled.", "At a charge of +1, it has 6 O at 2.13 Å, where Y had 6 O at 2.28 Å. At a charge of 0, with one unpaired electron and 48% of the atoms' spin on one Zr, it has 6 O at 2.16 to 2.24 Å, where Y had 6 O at 2.28 Å. At a charge of −1, it has 6 O at 2.14 to 2.34 Å, where Y had 6 O at 2.28 Å, and lies 0.3 Å off the site.", "The defect's own relaxation in HSE06 gained 0.00 eV at +1, 0.01 eV at 0 and 0.01 eV at −1. With self-interaction taken out, the study in r²SCAN traps an electron 1.08 eV from the conduction-band bottom, at a charge of 0. Methods can differ by half an eV or more on such a carrier, even on one structure.", "At a charge of 0 the defect can capture a hole from the valence-band top, which frees 5.05 eV. The atoms then move, by 2.4 amu^½ Å in mass-weighted distance, and give 1.21 eV to phonons, so the emission peaks at 3.84 eV. Of that relaxation, 0.35 eV is the correction for the cell's size, mostly for the ions' polarisation beyond it. The motion and its forces are only those within the cell. By the forces that set off that motion, the phonons' mean energy is 57 meV, and so the Huang–Rhys factor is 21. That makes the band 0.62 eV wide at half its height in the cold, and 0.69 eV at 300 K. The two states' parabolas cross 3.1 eV up, which is the classical barrier to capture without light. Any error in HSE06's gap passes into these energies. Stiff modes rule the phonons' mean energy, so the Huang–Rhys factor is a lower bound. This isn't the light of a transition within Zr's own d or f shells, which wasn't calculated. This hybrid's light, as it's calculated here, wasn't checked against measurement.", "Where Zr has a partly filled d or f shell, its levels are less sure, since its starting structures and spins come from semilocal functionals, and a hybrid too can misplace such a shell.", "No starting structure put a second electron into the first one's distortion, so a state with two may lie lower than any here, which would deepen its level or add one.", "In the study in r²SCAN, the last electron at a charge of −1 is bound hardly more deeply, if at all, than one that traps itself in the perfect crystal, which gains perhaps 0.41 eV with its self-interaction avoided. So it may belong or pass to the host, and that charge may not be stable. HSE06 often makes so wide a gap too narrow, by a few tenths of an eV or, in the widest, by over 2 eV, so levels may lie further from one edge or both than is given, and one just inside the true gap may be missed."], "on DD-RSH-CAM": ["Our DFT code then relaxed the perfect cell and four of the defect's structures in DD-RSH-CAM, on the same lattice. The perfect cell's atoms moved by up to 0.01 Å, which gained 0.03 eV, and the defect's structures were given the same moves beforehand. The valence-band top and the gap of 7.08 eV are DD-RSH-CAM's by our DFT code for the crystal's own cell, whose atoms were relaxed likewise, but on a k-mesh and with its symmetry kept. That hardly changed the gap. DD-RSH-CAM's share of exact exchange falls from 100% at short range to 27% at long range, which is the inverse of the crystal's electronic permittivity, and is half way between at 0.3 Å.", "At each structure's end our DFT code searched for a lower electronic state, with the net spin free. The atoms were held in that search, so it can miss a state that is lower only once they have moved. For the states that count it found none more than 0.03 eV lower.", "With r²SCAN, VASP also relaxed the states that are stable or nearly so in a larger supercell, of 160 atoms whose images lie 15.0 Å apart, and corrected them likewise. That changed their energies by +0.01 eV at +1, −0.01 eV at 0 and +0.02 eV at −1. DD-RSH-CAM wasn't run in that cell, and its energies at those charges are given the same changes. Any other charge takes the change of the nearest one that was repeated without a trapped carrier. Where its own electron is spread and not trapped, that state takes the change of the one without it.", "As the Fermi level rises through the gap, the defect's charge goes from +1 to 0, then −1. (+1/0) lies 6.12 eV above the valence-band top and 0.96 eV below the conduction-band bottom. (0/−1) lies 6.53 eV above the valence-band top and 0.56 eV below the conduction-band bottom.", "Counting from the valence-band top, the study from r²SCAN's energies, in HSE06's gap of 5.7 eV, has (+1/0) at 4.57 eV. That puts (+1/0) 1.08 eV below HSE06's conduction-band bottom. That study's energy at a charge of 0 isn't plain r²SCAN's, whose self-interaction tends to spread a carrier. The trapped electron's energy is taken from its orbital, as calculated in the same structure without that carrier. Not all of that study's levels are settled.", "At a charge of +1, it has 6 O at 2.13 Å, where Y had 6 O at 2.28 Å. At a charge of 0, with one unpaired electron and 52% of the atoms' spin on one Zr, it has 6 O at 2.16 to 2.24 Å, where Y had 6 O at 2.28 Å. At a charge of −1, it has 6 O at 2.13 to 2.34 Å, where Y had 6 O at 2.28 Å, and lies 0.3 Å off the site.", "The defect's own relaxation in DD-RSH-CAM gained 0.01 eV at +1, 0.02 eV at 0 and 0.02 eV at −1. With self-interaction taken out, the study in r²SCAN traps an electron 1.08 eV from the conduction-band bottom, at a charge of 0. Methods can differ by half an eV or more on such a carrier, even on one structure.", "At a charge of 0 the defect can capture a hole from the valence-band top, which frees 6.12 eV. The atoms then move, by 2.3 amu^½ Å in mass-weighted distance, and give 1.26 eV to phonons, so the emission peaks at 4.86 eV. Of that relaxation, 0.36 eV is the correction for the cell's size, mostly for the ions' polarisation beyond it. The motion and its forces are only those within the cell. By the forces that set off that motion, the phonons' mean energy is 59 meV, and so the Huang–Rhys factor is 21. That makes the band 0.64 eV wide at half its height in the cold, and 0.71 eV at 300 K. The two states' parabolas cross 4.7 eV up, which is the classical barrier to capture without light. Any error in DD-RSH-CAM's gap passes into these energies. Stiff modes rule the phonons' mean energy, so the Huang–Rhys factor is a lower bound. This isn't the light of a transition within Zr's own d or f shells, which wasn't calculated. This hybrid's light, as it's calculated here, wasn't checked against measurement.", "Where Zr has a partly filled d or f shell, its levels are less sure, since its starting structures and spins come from semilocal functionals, and a hybrid too can misplace such a shell.", "No starting structure put a second electron into the first one's distortion, so a state with two may lie lower than any here, which would deepen its level or add one.", "In the study in r²SCAN, the last electron at a charge of −1 is bound hardly more deeply, if at all, than one that traps itself in the perfect crystal, which gains perhaps 0.41 eV with its self-interaction avoided. So it may belong or pass to the host, and that charge may not be stable. In our tests on oxides of Zn, Cd or main-group metals, DD-RSH-CAM's gap was usually wider than the measured one, in nine of them by 0.7 eV on average. So this gap may be too wide, and levels may lie nearer one edge or both than is given."]}, "run_times": ["HSE06 single point, with a search for lower states, in our DFT code, 2 runs (80 atoms): 139 to 388 s each on 8 vCPUs (AMD EPYC).", "HSE06 relaxation, with a search for lower states, in our DFT code, 5 runs (80 atoms): 232 to 2,156 s each on 8 vCPUs (AMD EPYC, Intel Xeon).", "HSE06 band edges of the host in our DFT code (40 atoms): 54 s on 16 vCPUs (AMD EPYC).", "HSE06 relaxation of the host's own cell in our DFT code (40 atoms): 318 s on 8 vCPUs (Intel Xeon).", "HSE06 band edges of the host in our DFT code (40 atoms): 151 s on 8 vCPUs (Intel Xeon).", "DD-RSH-CAM single point, with a search for lower states, in our DFT code, 2 runs (80 atoms): 185 to 528 s each on 8 vCPUs (AMD EPYC).", "DD-RSH-CAM relaxation, with a search for lower states, in our DFT code, 5 runs (80 atoms): 414 to 4,947 s each on 8 vCPUs (AMD EPYC, Intel Xeon).", "DD-RSH-CAM band edges of the host in our DFT code (40 atoms): 93 s on 16 vCPUs (AMD EPYC).", "DD-RSH-CAM relaxation of the host's own cell in our DFT code (40 atoms): 278 s on 8 vCPUs (AMD EPYC).", "DD-RSH-CAM band edges of the host in our DFT code (40 atoms): 675 s on 8 vCPUs (Intel Xeon).", "HSE06 single point of a reference in our DFT code, 2 runs (2 atoms): 32 to 41 s each on 8 vCPUs (AMD EPYC).", "r²SCAN single point, with a search for lower states, in our DFT code, 3 runs (80 atoms): 38 to 51 s each on 8 vCPUs (AMD EPYC).", "r²SCAN single point of a reference in our DFT code, 2 runs (2 atoms): 8 to 11 s each on 8 vCPUs (AMD EPYC, Intel Xeon)."]}